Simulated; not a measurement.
{"formula": "Ba2MnIrO6", "space_group": "Fm-3m", "property": "electronic permittivity and Born charges", "method": {"name": "HSE06 perturbation theory, with the ions held, on the structure from r²SCAN+U (U = 1.7 eV on Mn), in its magnetic order", "program": "dft", "known_error": "In our tests of HSE06 on 15 magnetic insulators, beside four in which it gave no value or didn't finish, the electronic permittivity was typically 6% from the measured one, and no crystal's mean error was much over 10%, except in two compounds of Eu, whose values were 20 and 51% too high, but no tested crystal had a moment on a 4d or 5d metal."}, "notes": ["The indices and the reflectance, at normal incidence, hold well below the gap and above the vibrations, and the polarisability is by Clausius and Mossotti's relation.", "Tensors have x along a and y in the plane of a and b, and a Born tensor is that of the atom at its site's listed position, with a row for each direction of the field.", "The structure's stability wasn't tested in HSE06.", "The remaining notes are on the crystal's structure and ground state.", "With spin–orbit coupling a gap in r²SCAN+U is usually too narrow, so it needn't be nearer the real one than the gap without.", "The magnetic orders were compared without spin–orbit coupling, which is strong on Ir, and can change which is lowest.", "r²SCAN+U can choose the wrong magnetic order, or give one to a crystal that really has none."], "caution": "Some of these results are doubtful; see the notes after them.", "values": {"electronic_permittivity": 6.11, "refractive_index": 2.47, "principal_refractive_indices": [2.472, 2.472, 2.472], "birefringence": 0.0, "reflectance_below_the_gap": 0.18, "electronic_polarisability_Å3_per_formula_unit": 20.4, "electronic_permittivity_tensor": [[6.11, 0, 0], [0, 6.11, 0], [0, 0, 6.11]], "born_charges_e": [{"site": "Ba", "mean": 2.8}, {"site": "Mn", "mean": 3.66}, {"site": "Ir", "mean": 7.46}, {"site": "O", "mean": -2.79, "tensor": [[-4.39, 0, 0], [0, -1.98, 0], [0, 0, -1.98]]}]}, "structure": {"cell": {"a": 8.161}, "sites": [["Ba", "8c", 0.25, 0.25, 0.25], ["Mn", "4a", 0, 0, 0], ["Ir", "4b", 0.5, 0.5, 0.5], ["O", "24e", 0.2622, 0, 0]], "relaxed_in": "r²SCAN+U (U = 1.7 eV on Mn)", "starting_structure": "a calculated one from the Alexandria database"}, "ground_state": {"method": "r²SCAN+U", "program": "dft", "energy_above_hull_meV_per_atom": 21, "magnetic_order": "ferrimagnetic"}, "notes_on_the_results": {"notes": ["Where the gap without exact exchange is narrow or closed, as it is here, HSE06's electronic permittivity can be far off.", "Spin–orbit coupling closes the gap in r²SCAN+U, so these values, which leave it out, may be far off.", "The remaining notes are on the crystal's structure and ground state.", "The crystal has moments on Ir, which has no U, and in our tests on such compounds so narrow a gap in r²SCAN+U was typically a seventh of HSE06's."]}, "run_times": {"this_property": ["HSE06 single point (10 atoms, 4×4×4 k-mesh, spin-polarised): 39 s on 16 vCPUs (AMD EPYC).", "HSE06 DFPT permittivity and Born charges with their ground state, with its SCF unconverged (10 atoms, 4×4×4 k-mesh, spin-polarised): 23 s on 32 vCPUs (AMD EPYC).", "HSE06 DFPT permittivity and Born charges with their ground state (10 atoms, 4×4×4 k-mesh, 6×6×6 k-mesh for the field's response in a reduced basis, 8×8×8 k-mesh for the sum of the electric susceptibility, 2×2×2 k-mesh for the exact exchange in that response, spin-polarised): 5.4 min on 32 vCPUs (AMD EPYC).", "Together these used 3.2 vCPU-hours."]}}